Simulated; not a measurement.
{"formula": "MoCo2Rh", "space_group": "Ama2", "property": "plasma frequency and Fermi velocity", "method": {"name": "r²SCAN", "program": "The DFT code and BoltzTraP2 26.3.1", "known_error": "In our tests on 28 metals, its plasma frequencies missed the measured ones by 13% in the median and were mostly too high, most of all in the magnets Fe and FeSn, at 1.7 and 2.6 times the measured."}, "notes": ["BoltzTraP2 interpolated the bands from 2094 irreducible k-points. The sums over the Fermi surface are at 300 K, without spin–orbit coupling, averaged over magnetic domains. The plasma frequency is Drude's, unscreened. All electrons are taken to have one mean free path λ, which isn't calculated. Correlations that make electrons heavier are left out.", "These are the figures of the magnetic order that is given, and can change much with that order.", "The remaining notes are on the crystal's structure and ground state.", "r²SCAN puts the magnetic metals Cr, Fe and Co too low in energy beside many of their compounds, so one that has been made can seem unstable, most of all where that element is among its competing phases.", "r²SCAN can give a metal moments that are too large, or that the real one lacks, and can choose the wrong order."], "caution": "The crystal's structure or ground state is in some doubt; see the notes after the results.", "structure": {"cell": {"a": 4.228, "b": 9.115, "c": 5.207}, "sites": [["Mo", "4b", 0.25, 0.1688, 0], ["Co", "4b", 0.25, 0.1629, 0.4871], ["Co", "4b", 0.25, 0.4173, 0.746], ["Rh", "4b", 0.25, 0.4132, 0.2382]], "relaxed_in": "r²SCAN", "starting_structure": "a calculated one from the Open Quantum Materials Database"}, "values": {"plasma_frequency_eV": 2.45, "rms_fermi_velocity_1e5_m_per_s": 2.19, "resistivity_times_mean_free_path_1e-16_ohm_m2": 21.3, "lowest_plasma_frequency_eV": 2.18, "highest_plasma_frequency_eV": 2.72, "resistivity_times_mean_free_path_along_best_axis_1e-16_ohm_m2": 17.0, "resistivity_times_mean_free_path_along_worst_axis_1e-16_ohm_m2": 25.1}, "ground_state": {"method": "r²SCAN", "program": "dft", "energy_above_hull_meV_per_atom": 99, "magnetic_order": "antiferromagnetic"}, "notes_on_the_results": {"notes": ["The plasma frequency is 2.72 eV along b, 2.42 along c and 2.18 along a, with a root mean square of 2.45. On their own k-mesh, these sums have 0.60 states per eV and atom at the Fermi level.", "The resistivity times λ is 17.0 × 10⁻¹⁶ Ω m² along b, 23.7 along c and 25.1 along a, with a harmonic mean of 21.3.", "The remaining notes are on the crystal's structure and ground state.", "In its magnetic order, a distortion strains the crystal by up to 0.4% and shifts atoms by up to 0.01 Å, which is averaged out in the structure that is given."]}, "run_times": {"this_property": ["r²SCAN single point with band energies, 14 runs (16 atoms, 480 k-points, spin-polarised): from 58 s (bands at 349 k-points) to 2.3 min (bands at 244 k-points) on 16 vCPUs, summing to 22 min.", "BoltzTraP2, band interpolation and Boltzmann transport, 4 runs (16 atoms, 22 bands): from 4 s (110 irreducible k-points) to 22 s (2,094 irreducible k-points) on 4 vCPUs (Intel Xeon), summing to 35 s.", "Together these used 6.0 vCPU-hours."]}}